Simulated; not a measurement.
{"formula": "Ga4SnSe7", "space_group": "Pc", "property": "relaxed structure and ground state", "method": {"name": "r²SCAN", "program": "VASP 6.6.1", "in_general": "The crystal is relaxed with density functional theory in VASP, a plane-wave PAW code, using r²SCAN, a meta-GGA functional, with spin. DFT starts from a learned potential's guess (PET-MAD or PET-OMat) where that lies near the starting structure, and from the starting structure too where the guess goes far. A few collinear magnetic orders are tried wherever a moment survives, and the relaxation keeps the starting symmetry unless such an order lowers it. All this is at 0 K, for perfectly ordered crystals, without zero-point energy, spin–orbit coupling, a Hubbard U or long-range dispersion forces. VASP gives the energies, forces and stresses, and our own optimiser moves the atoms and the cell, with the stress corrected for the finite cutoff."}, "structure": {"cell": {"a": 7.645, "b": 6.742, "c": 13.155, "beta": 106.49}, "sites": [["Ga", "2a", 0, 0.0586, 0], ["Ga", "2a", 0.2478, 0.4262, 0.5061], ["Ga", "2a", 0.3691, 0.2456, 0.2409], ["Ga", "2a", 0.5016, 0.0706, 0.0021], ["Sn", "2a", 0.8455, 0.3587, 0.1933], ["Se", "2a", 0.0905, 0.0553, 0.1925], ["Se", "2a", 0.2119, 0.2424, 0.9243], ["Se", "2a", 0.3685, 0.4183, 0.6922], ["Se", "2a", 0.4822, 0.2675, 0.4363], ["Se", "2a", 0.6041, 0.0511, 0.1944], ["Se", "2a", 0.7301, 0.2622, 0.955], ["Se", "2a", 0.9557, 0.2741, 0.4339]], "relaxed_in": "r²SCAN", "starting_structure": "a measured one from the Crystallography Open Database", "before_relaxation": {"space_group": "Pc", "cell": {"a": 7.577, "b": 6.666, "c": 13.023, "beta": 106.68}, "sites": [["Ga", "2a", 0, 0.0616, 0], ["Ga", "2a", 0.2491, 0.4235, 0.5075], ["Ga", "2a", 0.3723, 0.2482, 0.2421], ["Ga", "2a", 0.5039, 0.0732, 0.0023], ["Sn", "2a", 0.8464, 0.3718, 0.1912], ["Se", "2a", 0.09, 0.0601, 0.1941], ["Se", "2a", 0.2121, 0.2449, 0.9241], ["Se", "2a", 0.3688, 0.412, 0.6948], ["Se", "2a", 0.4854, 0.2689, 0.439], ["Se", "2a", 0.6092, 0.056, 0.1958], ["Se", "2a", 0.7288, 0.2666, 0.9505], ["Se", "2a", 0.9546, 0.2755, 0.4351]]}}, "values": {"volume_Å3_per_atom": 27.09, "density_g_per_cm3": 4.85, "formation_energy_eV_per_atom": -0.673, "cohesive_energy_eV_per_atom": 3.36, "band_gap_eV": 2.07, "least_direct_gap_eV": 2.15, "magnetic_order": "none"}, "measured": ["Measured at an unlisted temperature: a = 7.577 Å, b = 6.666 Å, c = 13.023 Å and β = 106.68° (Luo et al., Chemistry of Materials, 2014; COD 4001921). The relaxed volume is 3.2% larger. In the measured cell, the relaxed fractional coordinates put every atom within 0.10 Å of its measured place."], "notes_on_the_results": {"notes": ["Relaxed Ga₄SnSe₇: space group Pc, 24 atoms in the primitive cell, 27.09 Å³ per atom, 4.85 g/cm³", "Neighbours: Ga1, Ga2, Ga3 and Ga4 have 4 Se at 2.36 to 2.48 Å [GaSe₄ tetrahedron, angles 101 to 120°]. Sn has 4 Se (2 at 2.78, 1 at 3.08 and 1 at 3.09 Å) [SnSe₄, all to one side, with angles of 81, 83, 84 and 157°]. Se1, Se5, Se6 and Se7 have 2 Ga at 2.39 to 2.44 Å (101 to 105° apart) and 1 Sn at 2.78 to 3.09 Å. Se2 and Se4 have 3 Ga at 2.43 to 2.48 Å. Se3 has 2 Ga at 2.36 Å (103° apart). The shortest Ga–Sn distance is 3.64 Å and Ga–Ga 3.70 Å.", "Formation energy: −0.673 eV per atom, from α-Ga (space group Cmce), grey Sn (space group Fd-3m) and trigonal Se (space group P3_121).", "Magnetism: no moments survive from a start with parallel spins.", "Band gap (r²SCAN): 2.07 eV, indirect, from a point near k = (0.39, 0, −0.19) to Γ. The least direct gap is 2.15 eV, at Γ. Here k is in the reciprocal axes of the conventional cell."]}, "run_times": {"this_calculation": ["The learned potential PET-MAD, first guess at the structure, which DFT may not use (24 atoms): 11 s on 4 vCPUs (AMD EPYC).", "VASP, r²SCAN single point, 2 runs (24 atoms): 7.3 min (12 k-points, spin-polarised, light settings) and 17 min (36 k-points) on 16 vCPUs (AMD EPYC).", "The learned potential PET-OMat, finite-difference Hessian to precondition DFT's relaxation (24 atoms): 10 s on 4 vCPUs (AMD EPYC).", "VASP, r²SCAN relaxation (24 atoms, 12 k-points, 4 steps): 18 min on 16 vCPUs (AMD EPYC).", "VASP, r²SCAN single point with band energies (24 atoms, 18 k-points, bands at 101 k-points): 38 min on 16 vCPUs (AMD EPYC).", "Together these used 21 vCPU-hours."]}}